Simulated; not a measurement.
{"formula": "Sr6Rh2Au", "space_group": "P-31m", "property": "relaxed structure and formation energy", "method": {"name": "r²SCAN", "program": "dft", "known_error": "On alloys and other crystals with few anions or none in our tests, it missed measured formation enthalpies by 0.05 eV per atom and volumes by 1.5% on average. Its competing phases and elements may have used any of our builds. Put on one zero, their energies agreed within 0.13 meV per atom in nine of ten, but about one magnetic run in fifty ended in another state."}, "notes": ["A learned potential took the relaxation's first steps, and DFT finished it. No distortion of lower symmetry was looked for, except any that an order of spins or orbitals brings, so the crystal may be unstable against one.", "The values with spin–orbit coupling rest on a further run, with no atom moved. All the others leave it out.", "The hull is built from a list of measured and predicted phases of these elements, in the same method. Most of those were relaxed by a learned potential and then loosely by DFT, which in a few left the potential's cell as it was.", "In our tests the cohesive energies of 22 transition metals missed by 0.4 eV per atom on average, and a compound carries its elements' errors in proportion.", "The states at the Fermi level are averaged over about 0.1 eV.", "The formation energy is relative to fcc Sr (ferromagnetic in r²SCAN, unlike the real metal; the moments lower that metal by about 8 meV per Sr atom), fcc Rh and fcc Au.", "Our list of phases has no other structure of this formula, so none was compared."], "structure": {"cell": {"a": 7.41, "c": 7.168}, "sites": [["Sr", "6k", 0.3441, 0, 0.2317], ["Rh", "2c", "1/3", "2/3", 0], ["Au", "1b", 0, 0, 0.5]], "relaxed_in": "r²SCAN", "before_relaxation": {"source": "a calculated one from the Alexandria database", "space_group": "P-31m", "cell": {"a": 7.458, "c": 7.175}, "sites": [["Sr", "6k", 0.3442, 0, 0.2325], ["Rh", "2c", "1/3", "2/3", 0], ["Au", "1b", 0, 0, 0.5]]}}, "values": {"formation_energy_eV_per_atom": -0.295, "energy_above_hull_meV_per_atom": 42, "cohesive_energy_eV_per_atom": 3.08, "band_gap_eV": 0.0, "states_at_fermi_level_per_eV_per_atom": 0.6, "unenhanced_sommerfeld_coefficient_mJ_per_K2_per_mol_of_atoms": 1.42, "density_g_per_cm3": 4.52, "volume_Å3_per_atom": 37.88, "magnetic_order": "none", "formation_energy_with_spin_orbit_eV_per_atom": -0.289, "band_gap_with_spin_orbit_eV": 0.0, "states_at_fermi_level_with_spin_orbit_per_eV_per_atom": 0.6, "dimensions_of_bonding": 3, "is_polar": false, "nearest_neighbours_Å": {"Sr–Rh": 2.94, "Sr–Au": 3.19}, "neighbours": {"Sr": "2 Rh at 2.94 Å and 1 Au at 3.19 Å", "Rh": "6 Sr at 2.94 Å [octahedron]", "Au": "6 Sr at 3.19 Å [octahedron]"}, "lowest_mixture_of_other_formulas": [{"formula": "Sr5Rh2", "space_group": "C2/c", "share_of_atoms": 0.681, "formation_energy_eV_per_atom": -0.195, "structure_is_from": "Alexandria"}, {"formula": "Sr3Au2", "space_group": "R-3", "share_of_atoms": 0.278, "formation_energy_eV_per_atom": -0.693, "structure_is_from": "the Materials Project"}, {"formula": "SrRh2", "space_group": "Fd-3m", "share_of_atoms": 0.042, "formation_energy_eV_per_atom": -0.278, "structure_is_from": "the Materials Project"}], "energy_above_that_mixture_meV_per_atom": 42}, "notes_on_the_results": {"notes": ["No lower state came from starting with parallel spins. The first, coarse run had moments, which died in the relaxation."]}, "run_times": {"relaxation_and_ground_state": ["The learned potential PET-MAD, first guess at the structure, which DFT may not use (9 atoms): 12 s on 4 vCPUs (AMD EPYC).", "r²SCAN single point, 4 runs (9 atoms): from 7 s (5×5×5 k-mesh, light settings) to 16 s (5×5×5 k-mesh, spin-polarised, light settings) on 4 vCPUs (AMD EPYC), summing to 54 s.", "r²SCAN relaxation, 3 runs (9 atoms): from 9 s (7×7×7 k-mesh, 3 steps) to 28 s (150 k-points, spin-polarised, 5 steps) on 16 vCPUs (AMD EPYC), summing to 64 s.", "r²SCAN single point with band energies (9 atoms, 150 k-points, bands at 106 k-points): 15 s on 16 vCPUs (AMD EPYC).", "r²SCAN single point with density of states (9 atoms, 4×4×4 k-mesh, 8×8×8 k-mesh for the density of states): 21 s on 4 vCPUs (AMD EPYC).", "r²SCAN+SOC single point with density of states (9 atoms, 4×4×4 k-mesh, 8×8×8 k-mesh for the density of states): 21 s on 16 vCPUs (AMD EPYC).", "Together these used 32 vCPU-minutes."]}}